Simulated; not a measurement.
{"material": "amorphous SiO₂/largely crystalline HfO₂ with an oxide layer of 75% Nb and 25% La", "family": "dipole layers between amorphous silica and largely crystalline hafnia", "design": {"dopant": "Nb", "codopant": "La", "share": 25}, "added_cations_1e14_per_cm2": {"La": 1.81, "Nb": 5.44}, "method": "Learned potentials made this structure. NEP89 quenched the two films, and PET-MAD relaxed them, and then, with every mass set to 25 u, melted the middle of the stack at 5000 K, held it at 3200 K for 4.5 ps, cooled it to 1400 K in 9 ps and then to 100 K, and relaxed it. r²SCAN at 500 eV (PAW, Γ point, dipole correction) then relaxed it for up to 12 steps, towards 0.12 eV/Å. Atoms tagged 0 stayed where the potentials put them, and those tagged 2 moved as one body. The undoped stacks' and crystalline oxides' values were calculated beforehand in the DFT code, with the same PAW files. A threshold shift is the vacuum step of a blank, which is the same stack with a layer of HfO₂, less this stack's.", "check_against_measurements": "This method missed its check: for six elements, differences between mean shifts were 0.32 V off, where 0.25 was allowed and predicting no change gives 0.44. That supports a large change's direction, and not its size. The other quantities are unchecked. No measured shift was compared for Nb.", "limits": "There is no silicon channel, gate metal or fixed charge, and the layer was put at the interface by hand. The potentials have no explicit long-range electrostatics. PET-MAD's energies favour large dipoles more than r²SCAN's do, so it probably exaggerates differences between layers. The slab's free faces can set its gap. The melt's height is fixed by an assumed volume for each oxide, which the added thickness mostly repeats.", "note": "This is one small glass. Its step scatters from glass to glass by 0.6 to 1.2 V, depending on the layer, so only the mean of many is a prediction. A state's shares are as the DFT code divides it among the atoms, and another division would give other shares.", "zero_of_the_shifts": "The blank only adds HfO₂ to HfO₂, which should shift nothing, yet its vacuum step lies 0.26 ± 0.05 V from that of the stack with no layer, for an unknown cause. So the zero of these shifts is unsure by about that much, and those from the blank were mostly more negative than the measured ones. This layer's mean shift is negative from the blank and positive from the stack with no layer, so the calculation doesn't show which way it moves a threshold.", "threshold_shift_of_all_cells_V": {"mean": -0.256, "standard_error": 0.071, "cells": 127, "mean_from_the_stack_with_no_layer": 0.009}, "r2SCAN": {"vacuum_step_hafnia_less_silica_eV": 0.252, "slab_gap_eV": 3.527, "highest_filled_state_shares": {"O": 0.95, "Si": 0.0, "Hf": 0.04, "Nb": 0.01, "La": 0.0}, "lowest_empty_state_shares": {"O": 0.3, "Si": 0.0, "Hf": 0.03, "Nb": 0.67, "La": 0.01}, "threshold_shift_V": -1.604, "largest_force_left_eV_per_angstrom": 0.103, "dopants": {"La": {"effective_coordination_number": 5.46, "oxygen_bond_angstrom": 2.413, "share_of_its_oxygens_on_Si": 0.1, "share_of_its_oxygens_on_Hf": 0.3}, "Nb": {"effective_coordination_number": 4.56, "oxygen_bond_angstrom": 1.909, "share_of_its_oxygens_on_Si": 0.0, "share_of_its_oxygens_on_Hf": 0.65}}, "Si_O_Si_bridges": 48, "oxygens_on_one_Si": 0, "O_O_bonds": 0}, "structure_from_the_learned_potentials": {"cell_angstrom": [10.5, 10.5, 30.0], "elements": "O O O O Si O O Si O Si O Si O O O O O Si Si O O Si Si Si O Si O O O Si O O O Si Si O O O Si O Si O O Si O Si O O Si O O O O O Si O O O O O O Si O Si Si O O O Si O O Si O O Hf O O O O O Hf O Hf Hf O O O Hf Hf O Hf Hf O O Hf Hf O O O O O O O O O Hf O O Hf Hf O O O O O O O Hf O O O Hf Hf Hf O Hf Hf O O O Hf O O O Hf O O O Hf O Hf O Hf O O O Nb O Nb O O Nb La O O O O O O Nb La O Nb O O O Nb O O O", "tags": "11101010110011101010101001111111010100000111000000000001100111001111000111221212221211212222211111112212122121221211212111211122221221122111212211111111111111111111111111", "positions_angstrom": [[2.376, 5.803, 11.665], [7.709, 8.387, 9.795], [9.86, 2.437, 12.232], [5.884, 2.443, 5.718], [0.742, 1.734, 11.738], [0.564, 1.267, 5.633], [7.253, 1.734, 12.249], [8.22, 1.629, 8.518], [8.653, 6.013, 9.674], [3.63, 5.351, 10.729], [4.979, 0.571, 7.483], [3.121, 4.092, 7.901], [4.162, 8.248, 16.704], [0.466, 9.392, 9.942], [0.867, 8.006, 12.153], [8.508, 2.124, 5.478], [9.085, 9.341, 11.841], [9.2, 8.319, 6.095], [1.409, 8.286, 9.205], [8.0, 7.351, 5.489], [5.768, 0.941, 10.078], [5.835, 0.018, 8.736], [7.718, 8.591, 11.404], [1.862, 1.843, 8.995], [3.276, 1.653, 5.849], [4.303, 7.817, 9.286], [8.467, 2.113, 10.023], [3.141, 4.94, 9.258], [10.163, 5.702, 11.814], [0.972, 6.561, 11.394], [8.015, 4.266, 11.6], [0.9, 6.854, 9.791], [7.012, 6.582, 7.766], [8.62, 5.754, 11.281], [3.934, 6.487, 6.388], [2.922, 8.527, 9.741], [9.583, 1.3, 7.715], [5.411, 6.386, 5.693], [4.66, 1.943, 6.668], [0.157, 7.94, 5.446], [6.974, 6.236, 6.165], [0.771, 0.19, 12.224], [3.215, 1.882, 9.944], [8.404, 2.681, 11.527], [1.915, 0.639, 7.903], [9.534, 1.0, 6.111], [1.792, 3.168, 8.033], [2.84, 7.321, 5.528], [8.152, 7.243, 8.726], [7.395, 0.229, 8.33], [2.162, 9.77, 5.642], [4.149, 7.168, 7.829], [7.429, 4.682, 5.846], [3.195, 5.057, 6.613], [1.643, 8.293, 6.025], [4.193, 3.949, 11.404], [2.103, 10.265, 15.673], [9.048, 9.944, 5.844], [7.467, 2.858, 7.76], [7.787, 7.026, 11.959], [2.388, 6.412, 15.175], [6.078, 0.745, 11.648], [4.41, 3.12, 7.757], [1.981, 0.748, 6.258], [3.592, 2.417, 11.434], [0.698, 1.818, 10.11], [5.362, 9.028, 9.122], [2.166, 2.377, 12.276], [7.337, 3.072, 6.152], [9.196, 7.953, 7.698], [1.437, 8.235, 7.622], [0.177, 9.351, 11.552], [5.538, 3.422, 18.807], [0.686, 9.878, 18.751], [2.248, 0.514, 24.126], [0.496, 6.913, 24.55], [5.99, 5.945, 18.623], [2.252, 9.761, 22.542], [3.313, 8.738, 13.914], [5.749, 9.768, 22.539], [9.247, 0.515, 24.124], [5.749, 7.241, 22.739], [9.348, 10.014, 20.372], [5.748, 0.518, 24.123], [7.416, 8.422, 20.811], [7.656, 5.265, 16.396], [5.748, 1.991, 22.733], [7.596, 7.283, 19.032], [7.499, 8.355, 23.022], [7.499, 4.473, 24.496], [5.748, 5.768, 24.127], [0.5, 3.1, 23.024], [4.0, 4.472, 24.499], [0.568, 3.426, 20.885], [9.435, 4.852, 20.327], [0.575, 1.967, 19.328], [3.991, 9.013, 21.007], [2.519, 8.191, 19.14], [0.893, 1.571, 17.345], [2.115, 5.956, 18.295], [0.498, 4.47, 24.496], [9.249, 7.236, 22.73], [0.448, 0.652, 20.911], [7.502, 6.915, 24.549], [0.436, 8.52, 20.868], [7.499, 3.105, 23.022], [2.248, 7.234, 22.736], [6.84, 0.272, 17.807], [3.997, 8.353, 23.026], [4.028, 6.909, 18.488], [7.499, 9.723, 24.497], [0.497, 9.72, 24.493], [7.6, 5.814, 20.551], [2.248, 1.984, 22.735], [2.6, 1.017, 19.724], [7.434, 3.288, 20.75], [3.996, 6.913, 24.554], [5.813, 9.734, 20.501], [9.25, 1.987, 22.735], [4.014, 5.918, 20.295], [4.004, 3.415, 20.879], [2.262, 4.785, 20.369], [3.998, 3.104, 23.024], [2.094, 9.706, 20.457], [7.521, 0.42, 20.721], [5.993, 4.308, 16.942], [2.248, 5.764, 24.128], [5.748, 4.519, 22.541], [3.998, 1.664, 24.55], [4.0, 9.722, 24.499], [5.809, 4.747, 20.407], [7.497, 1.665, 24.548], [9.246, 9.764, 22.539], [9.185, 1.178, 19.085], [7.244, 1.842, 19.287], [9.249, 4.513, 22.538], [0.498, 1.662, 24.554], [0.605, 5.982, 20.391], [0.526, 7.579, 18.775], [2.319, 3.43, 18.838], [9.248, 5.766, 24.122], [9.26, 6.127, 18.602], [0.499, 8.35, 23.021], [2.251, 4.512, 22.543], [4.042, 1.549, 17.352], [4.176, 5.346, 17.001], [0.547, 10.311, 16.838], [5.771, 10.346, 15.38], [2.679, 8.326, 15.466], [4.623, 6.64, 10.419], [6.536, 9.668, 11.875], [9.187, 4.273, 16.905], [7.7, 1.431, 15.663], [0.343, 5.115, 16.491], [2.592, 3.466, 15.583], [7.224, 8.068, 16.918], [9.466, 10.442, 15.956], [4.649, 1.402, 12.253], [0.937, 8.24, 16.785], [2.238, 5.03, 16.421], [3.799, 1.548, 15.1], [5.689, 2.969, 15.52], [3.875, 2.205, 19.029], [5.282, 1.064, 19.817], [9.83, 3.646, 18.716], [7.608, 2.966, 17.528], [5.963, 9.328, 16.957], [9.141, 8.594, 18.886], [9.294, 3.109, 15.535], [5.54, 8.51, 18.865]]}, "structure_after_r2SCAN": {"cell_angstrom": [10.5, 10.5, 30.0], "elements": "O O O O Si O O Si O Si O Si O O O O O Si Si O O Si Si Si O Si O O O Si O O O Si Si O O O Si O Si O O Si O Si O O Si O O O O O Si O O O O O O Si O Si Si O O O Si O O Si O O Hf O O O O O Hf O Hf Hf O O O Hf Hf O Hf Hf O O Hf Hf O O O O O O O O O Hf O O Hf Hf O O O O O O O Hf O O O Hf Hf Hf O Hf Hf O O O Hf O O O Hf O O O Hf O Hf O Hf O O O Nb O Nb O O Nb La O O O O O O Nb La O Nb O O O Nb O O O", "tags": "11101010110011101010101001111111010100000111000000000001100111001111000111221212221211212222211111112212122121221211212111211122221221122111212211111111111111111111111111", "positions_angstrom": [[2.38, 5.808, 11.653], [7.694, 8.384, 9.783], [9.859, 2.457, 12.2], [5.884, 2.443, 5.718], [0.737, 1.748, 11.723], [0.564, 1.267, 5.633], [7.25, 1.748, 12.241], [8.22, 1.629, 8.518], [8.667, 6.022, 9.67], [3.631, 5.361, 10.719], [4.979, 0.571, 7.483], [3.121, 4.092, 7.901], [4.158, 8.602, 16.198], [0.466, 9.401, 9.922], [0.871, 8.031, 12.143], [8.508, 2.124, 5.478], [9.079, 9.35, 11.802], [9.2, 8.319, 6.095], [1.411, 8.288, 9.209], [8.0, 7.351, 5.489], [5.777, 0.931, 10.081], [5.835, 0.018, 8.736], [7.711, 8.588, 11.398], [1.862, 1.843, 8.995], [3.276, 1.653, 5.849], [4.304, 7.82, 9.288], [8.462, 2.112, 10.016], [3.13, 4.948, 9.249], [10.167, 5.715, 11.811], [0.977, 6.574, 11.407], [8.013, 4.273, 11.574], [0.905, 6.86, 9.798], [7.012, 6.582, 7.766], [8.626, 5.762, 11.285], [3.934, 6.487, 6.388], [2.925, 8.529, 9.736], [9.583, 1.3, 7.715], [5.411, 6.386, 5.693], [4.66, 1.943, 6.668], [0.157, 7.94, 5.446], [6.974, 6.236, 6.165], [0.756, 0.208, 12.199], [3.228, 1.876, 9.906], [8.401, 2.695, 11.514], [1.915, 0.639, 7.903], [9.534, 1.0, 6.111], [1.792, 3.168, 8.033], [2.84, 7.321, 5.528], [8.152, 7.243, 8.726], [7.395, 0.229, 8.33], [2.162, 9.77, 5.642], [4.149, 7.168, 7.829], [7.429, 4.682, 5.846], [3.195, 5.057, 6.613], [1.643, 8.293, 6.025], [4.199, 3.953, 11.364], [2.061, 10.556, 15.094], [9.048, 9.944, 5.844], [7.467, 2.858, 7.76], [7.785, 7.028, 11.944], [2.39, 6.779, 14.583], [6.069, 0.735, 11.661], [4.41, 3.12, 7.757], [1.981, 0.748, 6.258], [3.598, 2.43, 11.383], [0.696, 1.826, 10.094], [5.36, 9.027, 9.1], [2.172, 2.396, 12.225], [7.337, 3.072, 6.152], [9.196, 7.953, 7.698], [1.437, 8.235, 7.622], [0.17, 9.366, 11.534], [5.526, 3.75, 18.324], [0.702, 10.152, 18.258], [2.257, 0.808, 23.636], [0.505, 7.207, 24.06], [5.997, 6.268, 18.137], [2.261, 10.055, 22.052], [3.466, 9.101, 13.395], [5.758, 10.062, 22.048], [9.256, 0.809, 23.634], [5.758, 7.535, 22.249], [9.365, 10.308, 19.885], [5.757, 0.812, 23.633], [7.412, 8.716, 20.309], [7.662, 5.596, 15.889], [5.757, 2.285, 22.243], [7.616, 7.585, 18.54], [7.508, 8.649, 22.532], [7.508, 4.767, 24.005], [5.757, 6.062, 23.637], [0.509, 3.394, 22.534], [4.009, 4.766, 24.009], [0.567, 3.716, 20.394], [9.442, 5.13, 19.836], [0.59, 2.255, 18.823], [4.006, 9.283, 20.512], [2.52, 8.462, 18.655], [0.961, 1.82, 16.846], [2.127, 6.25, 17.759], [0.507, 4.764, 24.005], [9.258, 7.53, 22.239], [0.459, 0.943, 20.408], [7.51, 7.209, 24.059], [0.444, 8.806, 20.375], [7.508, 3.399, 22.531], [2.257, 7.528, 22.246], [6.844, 0.593, 17.325], [4.006, 8.647, 22.536], [4.037, 7.227, 17.989], [7.508, 10.017, 24.007], [0.506, 10.014, 24.003], [7.613, 6.116, 20.057], [2.258, 2.278, 22.244], [2.611, 1.289, 19.247], [7.458, 3.599, 20.255], [4.005, 7.207, 24.064], [5.822, 10.032, 20.018], [9.259, 2.281, 22.245], [4.012, 6.194, 19.774], [4.016, 3.698, 20.398], [2.261, 5.077, 19.896], [4.007, 3.398, 22.534], [2.107, 9.981, 19.971], [7.542, 0.714, 20.232], [6.003, 4.66, 16.475], [2.257, 6.058, 23.638], [5.757, 4.813, 22.05], [4.007, 1.958, 24.06], [4.009, 10.016, 24.009], [5.825, 5.064, 19.923], [7.506, 1.959, 24.058], [9.255, 10.058, 22.049], [9.202, 1.472, 18.584], [7.265, 2.144, 18.822], [9.258, 4.807, 22.048], [0.507, 1.956, 24.063], [0.615, 6.269, 19.875], [0.539, 7.862, 18.279], [2.339, 3.714, 18.38], [9.257, 6.06, 23.632], [9.25, 6.4, 18.1], [0.508, 8.644, 22.531], [2.26, 4.806, 22.053], [4.128, 1.757, 16.97], [4.195, 5.723, 16.461], [0.543, 10.565, 16.342], [5.808, 10.659, 14.88], [2.733, 8.674, 14.904], [4.634, 6.637, 10.401], [6.532, 9.664, 11.857], [9.197, 4.617, 16.421], [7.684, 1.767, 15.244], [0.345, 5.474, 15.97], [2.582, 3.844, 15.099], [7.224, 8.371, 16.42], [9.463, 10.732, 15.47], [4.646, 1.438, 12.21], [0.981, 8.542, 16.284], [2.24, 5.436, 15.878], [3.759, 1.884, 14.777], [5.683, 3.3, 15.085], [3.892, 2.499, 18.625], [5.311, 1.386, 19.405], [9.873, 3.95, 18.203], [7.622, 3.327, 17.079], [5.976, 9.638, 16.462], [9.162, 8.88, 18.391], [9.295, 3.443, 15.052], [5.526, 8.844, 18.354]]}, "run_times": ["melt and quench of 2 cells with the learned potential PET-MAD, 64 runs (170 atoms): 2,543 to 5,488 s each on 4 vCPUs (AMD EPYC, Intel Xeon).", "r²SCAN relaxation, 128 runs (170 atoms): 110 to 845 s each on 16 vCPUs (AMD EPYC, Intel Xeon).", "HSE06 single point, 4 runs (170 atoms): 463 to 545 s each on 16 vCPUs (AMD EPYC)."]}